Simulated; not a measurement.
{"material": "A free film of polar orthorhombic (Pca2₁) HfO2 with (100) faces, 6 layers of cations thick, at its crystal's own lattice, with 1 × (3 O replaced by 2 N) on each face of the cell", "series": ["A free film of polar orthorhombic (Pca2₁) HfO2 with (100) faces, 6 layers of cations thick, at its crystal's own lattice, with both faces ended alike. What changes is the ending.", "A free film of HfO2 with faces that come from the fluorite cube's {100}, 6 layers of cations thick, at its crystal's own lattice, with 1 × (3 O replaced by 2 N) on each face of the cell. What changes is the phase and its face.", "A free film of a compound in the phase polar orthorhombic (Pca2₁) with (100) faces, 6 layers of cations thick, at its crystal's own lattice, with 1 × (3 O replaced by 2 N) on each face of the cell. What changes is the compound."], "method": "Plane-wave PAW DFT in VASP 6.6.1, with static nuclei and a 600 eV cutoff, on a neutral periodic film of Hf12O18N4 with 14 Å of vacuum and a dipole correction. It was cut from the crystal's r²SCAN+rVV10 structure (indexed on a cell of 5.225, 5.015 and 5.038 Å at 90.0°, 90.0° and 90.0°), with a face of 5.015 × 5.038 Å at 90.0°. Energies are on a 2×2 k-mesh that is shifted off Γ. Levels are on a 2×2 one with Γ, which can miss a band's edge, and so are HSE06's energies, as differences from r²SCAN+rVV10's. One-shot HSE06 is HSE06's energy and levels on r²SCAN+rVV10's orbitals, without self-consistency. There is no vibrational energy, substrate or electrode. The learned potential PET-MAD, with an electrostatic term of ours, relaxed 503 arrangements of a face on 1 cut of the crystal, with the inside held, and then 35 whole films. It also relaxed 3 starts made from the forms that like films take at another thickness or strain, in a smaller cell or in a like compound. This film comes from such a start. With steps from PET-MAD, r²SCAN+rVV10 relaxed 7 structures, and this is the lowest that keeps the phase. The others ended +0.82, +1.63, +1.71, +1.78, +1.86 and +2.03 eV from it. No larger cell was searched, and no other phase unless this film or a like one fell into it. Every atom was free, with no symmetry. The other functionals' values are single points on that structure and on its crystal's. By our own marks, a film keeps its phase if at most a twentieth of its middle layers' bonds break, as few are new, and as vectors they lie within 0.35 Å of the crystal's on average. A bond that moves by over 1.2 Å counts as broken.", "known_errors": ["We have no measured energy for this sort of ending.", "The crystals' ionisation energies in HSE06, one-shot or self-consistent, against 9 from photoemission on oxides and GaN: 7% off on average (our mark is 10%), and 3 are too large in size; the changes between them are 71% off (mark 50%), and 24 of 27 go the right way. This missed our marks.", "A search with twice the effort, from another seed, found a lower form, by over 0.02 J/m², in 3 of 34 films with an ending or moved ions that keep their phase. The largest gain was 0.09 J/m², or 8% of their mean surface energy.", "The records give the forms so found, but a film with no such start may have missed as much.", "In PBEsol, Quantum ESPRESSO's energies for each area differ from VASP's by 1.1% on average, in 82 of our bare films.", "On average over the 348 of our bare HfO2 films that had both, one-shot HSE06 differs from self-consistent HSE06 by 0.3% in the energy for each area, +0.05 eV (+0.6%) in the ionisation energy and +0.13 eV (+2.5%) in the gap.", "Another code, our DFT code, with its own PAW files, puts the polar, antipolar and tetragonal crystals' r²SCAN+rVV10 energies over the monoclinic's within 2.1 meV per cation of VASP's, and within 3.5%."], "doubts": ["Some of these results are doubtful; see the notes after them."], "thickness_at_the_crystal's_density_nm": 1.57, "r²SCAN+rVV10_phase": "Of the 42 bonds that its middle has as cut, it has broken 0, and it has made 0 new. As vectors they lie 0.12 Å from the crystal's. The coordination there is 6.9. So it keeps its phase.", "energies": {"about": "The film's energy over that of its crystal and the gases, for the area of its two faces, so it's their mean. The cell takes up 4 NH3 and gives off 6 H2O, as free molecules at 0 K.", "surface_energy_J_per_m2": {"r²SCAN+rVV10": 5.464, "r²SCAN": 5.127, "PBEsol": 4.676, "LDA": 5.183, "one-shot HSE06": 4.63, "HSE06": 4.619, "spread_as_percent_of_the_main_value": 15}, "the_compound's_usual_phase": "monoclinic (P2₁/c)", "the_film's_energy_over_that_phase's_crystal_and_the_gases_meV_per_cation": {"r²SCAN+rVV10": 1480.7, "r²SCAN": 1409.2, "PBEsol": 1288.9, "LDA": 1410.6, "one-shot HSE06": 1288.8, "HSE06": 1286.3}, "its_own_crystal's_part_of_that_meV_per_cation": {"r²SCAN+rVV10": 44.8, "r²SCAN": 61.7, "PBEsol": 60.0, "LDA": 48.6, "one-shot HSE06": 71.9, "HSE06": 72.4}, "coverage": "3.96 × (3 O replaced by 2 N) per nm²", "energy_of_the_change_from_the_bare_film_eV": {"for": "each (3 O replaced by 2 N)", "r²SCAN+rVV10": 5.483, "r²SCAN": 5.402, "PBEsol": 4.798, "LDA": 5.157, "one-shot HSE06": 4.887, "HSE06": 4.879, "methods_agree_on_the_sign": "yes"}}, "r²SCAN+rVV10_stress": {"about": "The film's stress beyond its crystal's, as the mean of its two faces. It's positive where a face would shrink, and x is along the cell's first axis.", "surface_stress_N_per_m": {"xx": -2.78, "yy": -1.62, "xy": 4.94}}, "r²SCAN+rVV10_polarisation": {"cations'_mean_shift_against_the_anions_along_x_y_and_the_normal_A": {"in_the_crystal": [0.0, -0.287, 0.0], "in_the_film's_middle": [0.005, -0.275, 0.0]}, "about_that_shift": "The film's is the crystal's, plus the mean change in each middle cation's offset from the centre of the 8 anions that are its nearest in the unstrained crystal.", "that_shift_in_the_middle_along_the_crystal's_as_percent_of_it": 96}, "levels_eV": {"the_top's_vacuum_over_the_bottom's": {"r²SCAN+rVV10": 0.0, "r²SCAN": 0.0, "PBEsol": 0.0, "LDA": 0.0, "HSE06": 0.0}, "about_the_edges": "Against the vacuum beside each face. The film's own edges are its last filled and first empty levels, wherever in the film they lie. The crystal's edges are those of the bulk, placed by the mean potential at the middle layers' cations, so they leave out surface states and confinement.", "the_film's_own_edges": {"r²SCAN+rVV10": {"top": {"ionisation_energy": 6.99, "electron_affinity": 3.48}, "bottom": {"ionisation_energy": 6.99, "electron_affinity": 3.48}, "gap": 3.51}, "one-shot HSE06": {"top": {"ionisation_energy": 7.6, "electron_affinity": 3.07}, "bottom": {"ionisation_energy": 7.6, "electron_affinity": 3.07}, "gap": 4.53}, "HSE06": {"top": {"ionisation_energy": 7.62, "electron_affinity": 3.14}, "bottom": {"ionisation_energy": 7.62, "electron_affinity": 3.14}, "gap": 4.48}}, "the_crystal's_edges": {"r²SCAN+rVV10": {"top": {"ionisation_energy": 8.25, "electron_affinity": 3.25}, "bottom": {"ionisation_energy": 8.24, "electron_affinity": 3.25}, "gap": 4.99}, "one-shot HSE06": {"top": {"ionisation_energy": 9.0, "electron_affinity": 2.76}, "bottom": {"ionisation_energy": 9.0, "electron_affinity": 2.76}, "gap": 6.24}, "HSE06": {"top": {"ionisation_energy": 8.99, "electron_affinity": 2.84}, "bottom": {"ionisation_energy": 8.99, "electron_affinity": 2.84}, "gap": 6.15}}, "change_in_the_crystal's_ionisation_energy_from_the_bare_film_as_the_faces'_mean": {"r²SCAN+rVV10": 0.2, "one-shot HSE06": 0.2, "HSE06": 0.2, "methods_agree_on_the_sign": "yes"}}, "r²SCAN+rVV10_structure": {"about": "Coordinations are Hoppe's effective ones, with their weighted bond lengths. An anion's charge is Bader's, with its hydrogens'. A face's anions are those down to 1.2 Å under its outer layer of cations.", "space_group_within_0.05_A": "Pc", "its_cut_leaves_two_like_faces": true, "the_crystal": {"coordination": 6.8, "bond_A": 2.131, "bader_charge_e": 2.66, "anions": ["4 O on 3 cations at 2.10 Å, -1.32 e", "4 O on 4 cations at 2.17 Å, -1.34 e"]}, "layers_of_cations_from_the_top": {"coordination": [4.9, 6.1, 6.9, 6.9, 6.1, 4.9], "bond_A": [2.068, 2.122, 2.129, 2.129, 2.122, 2.068], "bader_charge_e": [2.46, 2.56, 2.66, 2.66, 2.56, 2.46]}, "spacings_between_them_A": [2.46, 2.588, 2.619, 2.588, 2.459], "their_changes_from_the_crystal's_percent": [-5.8, -0.9, 0.3, -0.9, -5.9], "each_face's_anions_and_any_foreign_ones_inside": {"top": ["2 N on 4 cations at 2.17 Å, -1.72 e", "2 O on 2 cations at 2.01 Å, -1.28 e"], "bottom": ["2 N on 4 cations at 2.17 Å, -1.72 e", "2 O on 2 cations at 2.01 Å, -1.28 e"]}, "cell_A": [[5.015, 0.0, 0.0], [0.0, 5.038, 0.0], [0.0, 0.0, 29.1]], "fractional_positions": {"O": "0.4996 0.5093 0.7586; 0.0026 0.0178 0.7380; 0.5064 0.5159 0.6721; 0.0706 0.0773 0.6141; 0.5225 0.4765 0.5890; 0.5334 0.9761 0.5854; 0.0381 0.5710 0.5744; 0.9191 0.0809 0.5208; 0.4410 0.4708 0.5027; 0.4410 0.9708 0.4973; 0.9190 0.5809 0.4792; 0.0381 0.0710 0.4256; 0.5332 0.4760 0.4146; 0.5224 0.9764 0.4110; 0.0704 0.5772 0.3859; 0.5059 0.0155 0.3279; 0.0017 0.5177 0.2620; 0.4985 0.0093 0.2414", "Hf": "0.7354 0.7395 0.7193; 0.2746 0.2859 0.7176; 0.7332 0.2546 0.6368; 0.2699 0.7326 0.6311; 0.2554 0.2215 0.5516; 0.7176 0.7204 0.5384; 0.7175 0.2203 0.4615; 0.2554 0.7215 0.4484; 0.2695 0.2324 0.3689; 0.7327 0.7543 0.3632; 0.2739 0.7857 0.2824; 0.7347 0.2393 0.2807", "N": "0.5113 0.0099 0.6803; 0.0031 0.5209 0.6777; 0.0025 0.0208 0.3223; 0.5106 0.5095 0.3197"}}, "notes_on_the_results": {"doubts": ["The bare film that its change counts from is only metastable, 0.06 J/m² over one that has left the phase, in r²SCAN+rVV10."]}, "run_times": ["a crystal's r²SCAN+rVV10 relaxation in VASP, with steps from PET-MAD (12 atoms): 430 s on 8 vCPUs (AMD EPYC).", "a search of the faces with the learned potential PET-MAD, 5 runs (34 to 36 atoms): 92 to 260 s each on 16 vCPUs (AMD EPYC, Intel Xeon).", "a film's r²SCAN+rVV10 relaxation in VASP, with steps from PET-MAD, 9 runs (34 to 36 atoms): 405 to 1,110 s each on 16 vCPUs (AMD EPYC, Intel Xeon).", "relaxations with the learned potential PET-MAD, 4 runs (34 to 36 atoms): 23 to 57 s each on 8 vCPUs (AMD EPYC, Intel Xeon).", "a film's single points in VASP, in r²SCAN+rVV10, r²SCAN, PBEsol and the LDA, with Bader's charges by critic2, 2 runs (34 to 36 atoms): 396 to 492 s each on 16 vCPUs (AMD EPYC).", "a film's one-shot HSE06 single point in VASP, after one in r²SCAN+rVV10, 2 runs (34 to 36 atoms): 398 to 488 s each on 16 vCPUs (AMD EPYC, Intel Xeon).", "a film's HSE06 single point in VASP, after one in r²SCAN+rVV10, 2 runs (34 to 36 atoms): 1,667 to 1,683 s each on 32 vCPUs (AMD EPYC).", "a crystal's single points in VASP, in r²SCAN+rVV10, r²SCAN, PBEsol and the LDA, with Bader's charges by critic2, 2 runs (12 atoms): 174 to 257 s each on 8 vCPUs (AMD EPYC).", "a crystal's one-shot HSE06 single point in VASP, after one in r²SCAN+rVV10, 3 runs (12 atoms): 95 to 135 s each on 8 vCPUs (AMD EPYC).", "a crystal's HSE06 single point in VASP, after one in r²SCAN+rVV10 (12 atoms): 544 s on 16 vCPUs (AMD EPYC).", "a crystal's HSE06 single point in VASP, after one in r²SCAN+rVV10, 2 runs (12 atoms): 583 to 599 s each on 32 vCPUs (AMD EPYC).", "a crystal's r²SCAN+rVV10 relaxation in VASP, with steps from PET-MAD (12 atoms): 473 s on 16 vCPUs (AMD EPYC).", "a crystal's single points in VASP, in r²SCAN+rVV10, r²SCAN, PBEsol and the LDA, with Bader's charges by critic2 (12 atoms): 176 s on 16 vCPUs (AMD EPYC).", "a molecule's r²SCAN+rVV10 relaxation in VASP, and its single points in the other functionals, 2 runs (3 to 4 atoms): 344 to 457 s each on 16 vCPUs (AMD EPYC, Intel Xeon)."]}